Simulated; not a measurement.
{"formula": "Nb4CoRu5", "space_group": "C2/m", "property": "electric field gradients and quadrupole couplings", "method": {"name": "r²SCAN", "program": "dft", "known_error": "In our tests on 74 crystals, none a known magnet or with a U, 83 quadrupole couplings lay typically 10% from the measured ones, but small ones can be far off, and in four salts with nearly degenerate d orbitals Fe's Mössbauer splittings were mostly 1.6 to 3 times too large."}, "notes": ["The gradients are for atoms at rest. Vzz is the tensor's principal value of largest size. A coupling is the size of eQVzz/h, for the isotope's tabulated quadrupole moment Q (Stone, IAEA, INDC(NDS)-0833, 2021). A site's number counts its element's sites in the structure's order.", "The gradients are those of the magnetic state, whose order, uneven filling of the orbitals or slight distortion can give a site a gradient or an asymmetry that the structure's symmetry forbids. Where it makes a site's atoms differ, the largest is given. An NQR line leaves out the hyperfine field of that order, which would split it.", "The remaining notes are on the crystal's structure and ground state.", "r²SCAN puts the magnetic metals Cr, Fe and Co too low in energy beside many of their compounds, so one that has been made can seem unstable, most of all where that element is among its competing phases.", "r²SCAN can give a metal moments that are too large, or that the real one lacks, and can choose the wrong order."], "caution": "Some of these results are doubtful; see the notes after them.", "structure": {"cell": {"a": 14.421, "b": 4.272, "c": 5.321, "beta": 112.02}, "sites": [["Nb", "4i", 0.1957, 0, 0.1266], ["Nb", "4i", 0.4189, 0, 0.6622], ["Co", "2a", 0, 0, 0], ["Ru", "2c", 0, 0, 0.5], ["Ru", "4i", 0.2017, 0, 0.6146], ["Ru", "4i", 0.3826, 0, 0.1366]], "relaxed_in": "r²SCAN", "starting_structure": "a calculated one from the Alexandria database"}, "values": {"sites": {"Nb1": {"Vzz_1e21_V_per_m2": -4.06, "asymmetry": 0.18, "Vzz_axis": "along b", "isotope": "93Nb", "quadrupole_coupling_size_MHz": 31.4, "highest_NQR_line_MHz": 5.22}, "Nb2": {"Vzz_1e21_V_per_m2": -2.33, "asymmetry": 0.01, "Vzz_axis": "at 35° to its shortest bond (to Ru)", "isotope": "93Nb", "quadrupole_coupling_size_MHz": 18.1, "highest_NQR_line_MHz": 3.01}, "Co": {"Vzz_1e21_V_per_m2": 4.14, "asymmetry": 0.5, "isotope": "59Co", "quadrupole_coupling_size_MHz": 42.1, "highest_NQR_line_MHz": 8.78}, "Ru1": {"Vzz_1e21_V_per_m2": 3.3, "asymmetry": 0.27, "isotope": "101Ru", "quadrupole_coupling_size_MHz": 36.8, "highest_NQR_line_MHz": 10.9}, "Ru2": {"Vzz_1e21_V_per_m2": -5.31, "asymmetry": 0.44, "isotope": "101Ru", "quadrupole_coupling_size_MHz": 59.1, "highest_NQR_line_MHz": 17.1}, "Ru3": {"Vzz_1e21_V_per_m2": 4.4, "asymmetry": 0.12, "isotope": "101Ru", "quadrupole_coupling_size_MHz": 49.0, "highest_NQR_line_MHz": 14.7}}}, "ground_state": {"method": "r²SCAN", "program": "dft", "energy_above_hull_meV_per_atom": 22, "magnetic_order": "ferromagnetic", "kind_of_order_is_decided_in_this_method": false}, "notes_on_the_results": {"notes": ["By Löwdin's projections, Nb1's d orbitals hold 4.18 electrons, and dxy + dx²−y² − (dxz + dyz)/2 − dz² is −0.05, with z along the axis of Vzz; Nb2's d orbitals hold 4.17 electrons, and dxy + dx²−y² − (dxz + dyz)/2 − dz² is −0.06, with z along the axis of Vzz. These counts move charge from anions to cations, so they compare only between sites with like neighbours, and to about 0.03 electron. A positive imbalance makes Vzz more positive, but uneven p orbitals, which aren't counted, often outweigh it.", "At Co, Ru1, Ru2 and Ru3, a coarser mesh of k-points may change the gradient by up to a quarter, or by 0.04 × 10²¹ V/m² where it is small.", "The remaining notes are on the crystal's structure and ground state.", "The magnetic order is undecided, since the lowest states are too close to rank with confidence.", "A non-collinear magnetic order, of which none was calculated, is likely to be lower."]}, "run_times": {"this_property": ["r²SCAN single point with electric field gradients, 2 runs (10 atoms, spin-polarised): 2.1 min (1,296 k-points) and 4.8 min (2,560 k-points) on 16 vCPUs (AMD EPYC).", "r²SCAN single point (10 atoms, 576 k-points, spin-polarised): 82 s on 16 vCPUs (AMD EPYC).", "Together these used 2.2 vCPU-hours."]}}